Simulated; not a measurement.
{"formula": "CsRbPbF6", "space_group": "P312", "property": "electric field gradients and quadrupole couplings", "method": {"name": "r²SCAN", "program": "dft", "known_error": "In our tests on 74 crystals, 83 quadrupole couplings of various elements lay typically 10% from the measured ones, and within 25% four times in five, though small ones can be far off."}, "notes": ["The gradients are for atoms at rest. Vzz is the tensor's principal value of largest size. A coupling is the size of eQVzz/h, for the isotope's tabulated quadrupole moment Q (Stone, IAEA, INDC(NDS)-0833, 2021).", "Spin–orbit coupling is left out, which can move the gradients at and beside Pb. In our tests it moved some heavy elements' by next to nothing, and Bi's in Bi₂Se₃ by over half.", "We haven't compared a gradient at Pb with measurement, so the known error doesn't cover it.", "The remaining notes are on the crystal's structure and ground state.", "The gap of a halide in r²SCAN is typically 25 to 35% too narrow, by our tests."], "structure": {"cell": {"a": 6.724, "c": 5.626}, "sites": [["Cs", "1a", 0, 0, 0], ["Rb", "1d", "1/3", "2/3", 0.5], ["Pb", "1f", "2/3", "1/3", 0.5], ["F", "6l", 0.4098, 0.0753, 0.7053]], "relaxed_in": "r²SCAN", "starting_structure": "a calculated one from the Alexandria database"}, "values": {"sites": {"Cs": {"Vzz_1e21_V_per_m2": 1.85, "asymmetry": 0.0, "isotope": "133Cs", "quadrupole_coupling_size_MHz": 0.153, "highest_NQR_line_MHz": 0.033}, "Rb": {"Vzz_1e21_V_per_m2": 5.46, "asymmetry": 0.0, "Vzz_axis": "along c", "isotope": "87Rb", "quadrupole_coupling_size_MHz": 17.6, "highest_NQR_line_MHz": 8.81}, "Pb": {"Vzz_1e21_V_per_m2": 5.87, "asymmetry": 0.0}, "F": {"Vzz_1e21_V_per_m2": 13.3, "asymmetry": 0.05}}}, "ground_state": {"method": "r²SCAN", "program": "dft", "energy_above_hull_meV_per_atom": 53, "magnetic_order": "none"}, "run_times": {"this_property": ["r²SCAN single point with electric field gradients (9 atoms, 252 k-points): 17 s on 4 vCPUs (Intel Xeon)."]}}